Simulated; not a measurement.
{"formula": "SrAu9Bi2", "space_group": "R-3m", "property": "relaxed structure and formation energy", "method": {"name": "r²SCAN", "program": "our DFT code", "known_error": "On alloys and other crystals with few anions or none in our tests, it missed measured formation enthalpies by 0.05 eV per atom and volumes by 1.5% on average. Its competing phases and elements may have used any of our builds. Put on one zero, their energies agreed within 0.13 meV per atom in nine of ten, but about one magnetic run in fifty ended in another state."}, "notes": ["A learned potential took the relaxation's first steps, and DFT finished it. No distortion of lower symmetry was looked for, except any that an order of spins or orbitals brings, so the crystal may be unstable against one.", "The values with spin–orbit coupling rest on a further run, with no atom moved. All the others leave it out. In our tests on six compounds, our DFT code and VASP differed by 0.01 eV per atom on average in the coupling's effect on the formation energy.", "The hull is built from a list of measured and predicted phases of these elements, in the same method. Most of those were relaxed by a learned potential and then loosely by DFT, which in a few left the potential's cell as it was.", "In our tests the cohesive energies of 22 transition metals missed by 0.4 eV per atom on average, and a compound carries its elements' errors in proportion.", "Without spin–orbit coupling, which lowers free atoms of Tl, Pb, Bi and Po, the cohesive energy is too high.", "The states at the Fermi level are averaged over about 0.1 eV.", "A label such as Au1 counts that element's sites, in the structure's order.", "The formation energy is relative to fcc Sr (ferromagnetic in r²SCAN, unlike the real metal; the moments lower that metal by about 8 meV per Sr atom), fcc Au and rhombohedral Bi.", "Our list of phases has no other structure of this formula, so none was compared."], "structure": {"cell": {"a": 5.667, "c": 27.77}, "sites": [["Sr", "3a", 0, 0, 0], ["Au", "3b", 0, 0, 0.5], ["Au", "6c", 0, 0, 0.3334], ["Au", "18h", 0.1655, 0.8345, 0.2504], ["Bi", "6c", 0, 0, 0.1492]], "relaxed_in": "r²SCAN", "before_relaxation": {"source": "a calculated one from the Alexandria database", "space_group": "R-3m", "cell": {"a": 5.701, "c": 28.256}, "sites": [["Sr", "3a", 0, 0, 0], ["Au", "3b", 0, 0, 0.5], ["Au", "6c", 0, 0, 0.3333], ["Au", "18h", 0.1655, 0.8345, 0.2502], ["Bi", "6c", 0, 0, 0.1494]]}}, "values": {"formation_energy_eV_per_atom": -0.23, "energy_above_hull_meV_per_atom": 16, "cohesive_energy_eV_per_atom": 3.33, "band_gap_eV": 0.0, "states_at_fermi_level_per_eV_per_atom": 0.36, "unenhanced_sommerfeld_coefficient_mJ_per_K2_per_mol_of_atoms": 0.85, "density_g_per_cm3": 14.69, "volume_Å3_per_atom": 21.46, "magnetic_order": "none", "formation_energy_with_spin_orbit_eV_per_atom": -0.216, "band_gap_with_spin_orbit_eV": 0.0, "states_at_fermi_level_with_spin_orbit_per_eV_per_atom": 0.38, "dimensions_of_bonding": 3, "is_polar": false, "nearest_neighbours_Å": {"Au–Au": 2.81, "Au–Bi": 3.25, "Sr–Au": 3.27}, "neighbours": {"Sr": "18 Au (6 at 3.27 and 12 at 3.65 Å) and 2 Bi at 4.14 Å", "Au1": "6 Au at 2.85 Å and 6 Bi at 3.31 Å [icosahedron]", "Au2": "9 Au (3 at 2.82, 3 at 2.83 and 3 at 3.27 Å) and 3 Sr at 3.27 Å", "Au3": "7 Au at 2.81 to 2.85 Å, 3 Bi (1 at 3.25 and 2 at 3.38 Å) and 2 Sr at 3.65 Å [icosahedron]", "Bi": "12 Au (3 at 3.25, 3 at 3.31 and 6 at 3.38 Å), 3 Bi at 3.41 Å and 1 Sr at 4.14 Å"}, "lowest_mixture_of_other_formulas": [{"formula": "SrAu5", "space_group": "P6/mmm", "share_of_atoms": 0.5, "formation_energy_eV_per_atom": -0.482, "structure_is_from": "the Materials Project"}, {"formula": "AuBi", "space_group": "P6_3/mmc", "share_of_atoms": 0.333, "formation_energy_eV_per_atom": -0.012, "structure_is_from": "Alexandria"}, {"formula": "Au", "share_of_atoms": 0.167}], "energy_above_that_mixture_meV_per_atom": 16}, "notes_on_the_results": {"notes": ["The relaxed crystal is itself among the listed phases, one from Alexandria.", "No lower state came from starting with parallel or opposed spins."]}, "run_times": {"relaxation_and_ground_state": ["The learned potential PET-MAD, first guess at the structure, which DFT may not use (12 atoms): 12 s on 4 vCPUs (AMD EPYC).", "Our DFT code, r²SCAN single point, 8 runs (12 atoms): from 12 s (32 k-points, spin-polarised) to 35 s (196 k-points, spin-polarised, light settings) on 4 vCPUs, summing to 2.5 min.", "Our DFT code, r²SCAN single point, 4 runs (24 atoms, spin-polarised, light settings): from 16 s (98 k-points) to 41 s (100 k-points) on 16 vCPUs (AMD EPYC), summing to 1.8 min.", "Our DFT code, r²SCAN relaxation, 2 runs (12 atoms, 5 steps): 11 s (196 k-points) and 19 s (392 k-points) on 16 vCPUs (AMD EPYC).", "Our DFT code, r²SCAN single point with band energies (12 atoms, 196 k-points, bands at 98 k-points): 15 s on 16 vCPUs (AMD EPYC).", "Our DFT code, r²SCAN single point with density of states (12 atoms, 108 k-points, 864-point k-mesh for the density of states): 16 s on 16 vCPUs (AMD EPYC).", "Our DFT code, r²SCAN+SOC single point with density of states (12 atoms, 108 k-points, 864-point k-mesh for the density of states): 44 s on 16 vCPUs (AMD EPYC).", "Together these used 67 vCPU-minutes."]}}